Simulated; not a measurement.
{"series": "Pt in the voids of amorphous alloys that are about half Co", "what_changes": "the other metal", "about": "These values are gathered from the members' own records, and the series may have further members that aren't given here. A pair of members is compared in the methods that have both. The methods disagree on it if two put it in opposite orders, each by more than any stated margin, and it's otherwise too close to tell if one is within that margin. Signs are counted likewise. A percentage is null where the mean size is within the margin. Agreement between methods doesn't show that they're right.", "quantities": [{"quantity": "the mean solution energy of an extra atom that was put into a void, against its element, in eV", "methods_and_checks": ["Plane-wave PAW DFT, on paths that a learned potential proposed, in cells of 100 to 120 atoms that learned potentials quenched. The other methods are single points on them, and PBEsol's and RPBE's are scaled to their own volumes. This missed its check. In 16 scored cases in glasses of metals alone, the main method's mean barrier was on average 48% from the measured activation energy of diffusion (Hahn et al., 1987; Dörner and Mehrer, 1991; Sharma et al., 1994; Faupel et al., 2003; Rigoni et al., 2024), and too low in all, where our mark was 20%. So these single hops' barriers and rates shouldn't be taken for those of long-range diffusion. Changes between guests in one glass were off by a mean of 0.18 eV, or 65% of their measured size, and 8 of the 8 over 0.3 eV had the right sign. Ag's mean barrier in CuZr was 32% over a doubtful measurement that we had set aside beforehand. No solution energy was checked. Sites differ, so in nitrides and carbides a case's mean solution energy has a standard error of about 0.24 eV (34% of its typical size), and its mean barrier one of 0.23 eV (18%). In other hosts those are 0.16 eV (26%) and 0.18 eV (16%)."], "members": [{"member": "amorphous Co₅₀Ti₅₀"}, {"member": "amorphous Co₅₀Zr₅₀"}, {"member": "amorphous Co₅₀Ta₅₀"}, {"member": "amorphous Co₅₅W₄₅"}]}, {"quantity": "the mean barrier of the lowest single hop that was found from where it came to rest, in eV", "methods_and_checks": ["Plane-wave PAW DFT, on paths that a learned potential proposed, in cells of 100 to 120 atoms that learned potentials quenched. The other methods are single points on them, and PBEsol's and RPBE's are scaled to their own volumes. This missed its check. In 16 scored cases in glasses of metals alone, the main method's mean barrier was on average 48% from the measured activation energy of diffusion (Hahn et al., 1987; Dörner and Mehrer, 1991; Sharma et al., 1994; Faupel et al., 2003; Rigoni et al., 2024), and too low in all, where our mark was 20%. So these single hops' barriers and rates shouldn't be taken for those of long-range diffusion. Changes between guests in one glass were off by a mean of 0.18 eV, or 65% of their measured size, and 8 of the 8 over 0.3 eV had the right sign. Ag's mean barrier in CuZr was 32% over a doubtful measurement that we had set aside beforehand. No solution energy was checked. Sites differ, so in nitrides and carbides a case's mean solution energy has a standard error of about 0.24 eV (34% of its typical size), and its mean barrier one of 0.23 eV (18%). In other hosts those are 0.16 eV (26%) and 0.18 eV (16%)."], "members": [{"member": "amorphous Co₅₀Ti₅₀"}, {"member": "amorphous Co₅₀Zr₅₀"}, {"member": "amorphous Co₅₀Ta₅₀"}, {"member": "amorphous Co₅₅W₄₅"}]}, {"quantity": "the mean energy at that hop's top, against the guest's element, in eV", "methods_and_checks": ["Plane-wave PAW DFT, on paths that a learned potential proposed, in cells of 100 to 120 atoms that learned potentials quenched. The other methods are single points on them, and PBEsol's and RPBE's are scaled to their own volumes. This missed its check. In 16 scored cases in glasses of metals alone, the main method's mean barrier was on average 48% from the measured activation energy of diffusion (Hahn et al., 1987; Dörner and Mehrer, 1991; Sharma et al., 1994; Faupel et al., 2003; Rigoni et al., 2024), and too low in all, where our mark was 20%. So these single hops' barriers and rates shouldn't be taken for those of long-range diffusion. Changes between guests in one glass were off by a mean of 0.18 eV, or 65% of their measured size, and 8 of the 8 over 0.3 eV had the right sign. Ag's mean barrier in CuZr was 32% over a doubtful measurement that we had set aside beforehand. No solution energy was checked. Sites differ, so in nitrides and carbides a case's mean solution energy has a standard error of about 0.24 eV (34% of its typical size), and its mean barrier one of 0.23 eV (18%). In other hosts those are 0.16 eV (26%) and 0.18 eV (16%)."], "members": [{"member": "amorphous Co₅₀Ti₅₀"}, {"member": "amorphous Co₅₀Zr₅₀"}, {"member": "amorphous Co₅₀Ta₅₀"}, {"member": "amorphous Co₅₅W₄₅"}]}]}